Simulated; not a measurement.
{"material": "amorphous In₇₂Zn₁₆Sn₁₂ oxide", "family": "amorphous oxide semiconductors", "design": {"base": "In", "second": "Zn", "second_percent": 16, "third": "Sn", "third_percent": 12, "fourth": null, "fourth_percent": 0}, "nominal_atomic_percent": {"In": 29.03, "O": 59.68, "Sn": 4.84, "Zn": 6.45}, "method": "One cell of this glass, which learned potentials quenched from the melt and DFT then relaxed. One cell's values scatter about the glass's. Springs kept the hot anions from pairing. So fast a quench leaves more disorder than a real glass has, and the composition may really crystallise or unmix. VASP then calculated the cells in r²SCAN+rVV10 at one k-point, without spin. A cell counts as relaxed if no force is over 0.15 eV/Å. A learned potential proposes how the ions follow a strain or a field, and directions in which it slides are pinned. That can leave one cell's modulus a fifth too high. The moduli are Voigt's averages, an upper bound. Neighbours are counted within 1.32 times the cation's usual distance to its three nearest anions, and their means are over the cations. The mean bond length averages each kind of bond's median. The formation energy is from the elements' crystals and molecules, whose runs had their own cutoff and k-meshes, with no correction. The electrons' responses are plain r²SCAN's. ε∞ is from our DFT code, by perturbation theory on a 3×3×3 mesh, with the cells as VASP had relaxed them. The ions' part of κ is VASP's, with Born charges from a finite field at one k-point. The spectrum is VASP's, of independent electrons on a 3×3×3 mesh, with the empty bands raised by HSE06's shift. Tauc's line is fitted where α is 30,000 to 200,000 per cm, and no gap is given where it ends well below the cells' lowest transitions. The index is at 633 nm, from our DFT code's ε∞, with that spectrum's dispersion.", "check_against_measurements": {"summary": "Against measurements on dense films and bulk glasses of oxides and oxynitrides, this method's mean error, and its root-mean-square error in a change, were: density 1% low and 5% (45 cases); Young's modulus 18% low and 21% (29 cases); index 1% high and 3% (34 cases); dielectric constant κ 3% low and 37% (76 cases); Tauc gap 13% low and 23% (31 cases, and 1 with no value). Over amorphous materials of all sorts, they were 1% high and 2% for 50 bond lengths, and 1% high and 13% for 53 coordination numbers. No formation energy or thermal conductivity was compared. Those cases had ε∞ from VASP's finite field at one k-point, so the index and κ with our DFT code's ε∞ haven't been compared with measurements.", "properties": {"density": {"bar": "met", "least_change_taken_as_resolved": "12%"}, "Young's modulus": {"bar": "missed, with an error in a change of 21% (23% among films), against a bar of 11% and 64% for predicting no change", "least_change_taken_as_resolved": "26%"}, "refractive index": {"bar": "missed, with an error in a change of 4.1% among films, against a bar of 3.5% and 19% for predicting no change", "least_change_taken_as_resolved": "7%"}, "dielectric constant κ": {"bar": "missed, with an error in a change of 37% (45% among films), against a bar of 15% and 90% for predicting no change", "least_change_taken_as_resolved": "57%"}, "mean bond length": {"bar": "missed, with an error in a change of 2.7% among films, against a bar of 2% and 22% for predicting no change", "least_change_taken_as_resolved": "4%"}, "mean coordination number": {"bar": "missed, with an error in a change of 13% (15% among films), against a bar of 10% and 69% for predicting no change", "least_change_taken_as_resolved": "17%"}}}, "atoms_in_the_cell": {"In": 30, "O": 61, "Sn": 5, "Zn": 6}, "density_g_per_cm3": 6.734, "youngs_modulus_gpa": 124.531, "mean_coordination": 5.537, "mean_bond_length_angstrom": 2.137, "formation_energy_ev_per_atom": -1.755, "static_dielectric_constant": 15.73, "refractive_index": 2.202, "bulk_modulus_gpa": 129.87, "shear_modulus_gpa": 46.46, "electronic_dielectric_constant": 4.526, "hse06_gap_between_levels_at_gamma_ev": 1.849, "failures": [], "structure_from_the_learned_potential": {"cubic_cell_side_angstrom": 11.026, "positions_angstrom": {"In": [[9.406, 1.292, 10.587], [3.533, 7.97, 4.02], [3.295, 7.195, 9.71], [2.148, 4.818, 4.419], [6.697, 6.904, 8.957], [4.765, 5.49, 6.579], [4.263, 5.501, 2.019], [9.158, 9.215, 8.19], [7.233, 3.677, 4.29], [9.965, 5.784, 2.802], [2.583, 9.967, 6.967], [10.198, 2.426, 2.9], [4.813, 2.316, 2.997], [7.901, 6.543, 5.815], [4.37, 4.161, 9.609], [4.326, 1.911, 6.487], [8.888, 0.258, 5.044], [10.95, 4.247, 10.647], [1.209, 7.686, 1.761], [1.8, 10.861, 4.069], [5.701, 1.506, 10.394], [9.328, 7.204, 0.03], [1.786, 4.088, 7.577], [7.406, 4.121, 1.013], [7.872, 3.895, 8.743], [10.192, 4.054, 5.704], [3.473, 10.209, 1.116], [0.779, 9.45, 9.985], [6.841, 9.448, 0.061], [6.495, 8.731, 3.085]], "O": [[0.969, 1.554, 3.317], [6.178, 7.441, 6.984], [3.117, 3.663, 2.793], [0.009, 6.081, 0.864], [3.37, 0.818, 2.58], [3.949, 5.664, 11.01], [0.879, 5.46, 6.133], [8.999, 3.358, 10.676], [1.752, 0.361, 0.408], [3.338, 3.832, 5.995], [8.792, 1.921, 8.32], [10.577, 10.283, 4.073], [4.146, 0.078, 10.102], [10.754, 8.961, 0.83], [9.123, 2.349, 4.868], [8.2, 2.87, 2.493], [0.428, 2.163, 9.601], [7.948, 10.571, 3.245], [4.61, 10.191, 7.162], [5.727, 1.879, 8.169], [2.739, 0.654, 5.758], [8.802, 5.216, 4.419], [7.996, 8.337, 9.854], [10.526, 7.91, 9.282], [9.623, 0.644, 1.55], [5.634, 2.355, 4.85], [2.37, 9.273, 2.746], [5.888, 1.557, 1.44], [6.279, 3.522, 10.384], [9.629, 7.694, 6.659], [10.148, 10.74, 9.42], [6.356, 5.182, 5.371], [7.119, 9.892, 8.021], [7.018, 0.218, 5.837], [1.652, 8.864, 5.43], [8.458, 5.829, 9.528], [3.245, 2.68, 0.062], [7.455, 0.372, 10.612], [0.505, 5.099, 8.921], [0.397, 2.656, 6.759], [5.214, 8.158, 9.819], [8.909, 4.913, 7.125], [4.988, 9.379, 4.539], [2.37, 8.507, 0.065], [3.314, 6.541, 5.507], [5.859, 4.21, 2.486], [0.156, 4.268, 3.75], [8.125, 8.591, 1.553], [5.104, 7.172, 2.848], [10.024, 10.707, 6.755], [8.391, 5.857, 1.436], [3.325, 5.567, 8.29], [5.971, 4.995, 8.322], [10.53, 7.771, 3.267], [2.419, 6.37, 2.892], [5.428, 9.688, 1.477], [7.597, 8.428, 4.881], [1.544, 0.01, 8.469], [2.208, 8.269, 8.221], [0.378, 3.074, 1.213], [3.165, 2.66, 8.425]], "Sn": [[2.387, 1.355, 9.775], [9.646, 9.706, 2.349], [2.07, 2.169, 1.73], [10.733, 1.174, 7.91], [6.218, 9.394, 6.142]], "Zn": [[7.573, 0.965, 1.997], [5.147, 9.86, 8.906], [1.833, 7.084, 6.713], [7.273, 0.846, 7.661], [10.691, 8.5, 5.154], [10.124, 6.249, 8.148]]}}, "structure_relaxed_by_dft": {"cubic_cell_side_angstrom": 11.006, "positions_angstrom": {"In": [[9.412, 1.287, 10.593], [3.507, 7.958, 4.025], [3.299, 7.184, 9.696], [2.141, 4.807, 4.412], [6.694, 6.891, 8.937], [4.752, 5.474, 6.567], [4.249, 5.489, 2.022], [9.145, 9.201, 8.175], [7.22, 3.663, 4.285], [9.956, 5.767, 2.791], [2.579, 9.956, 6.946], [10.175, 2.42, 2.899], [4.798, 2.313, 2.99], [7.883, 6.533, 5.794], [4.363, 4.15, 9.593], [4.327, 1.887, 6.477], [8.872, 0.256, 5.03], [10.912, 4.242, 10.619], [1.211, 7.674, 1.752], [1.787, 10.838, 4.054], [5.708, 1.5, 10.366], [9.328, 7.187, 0.018], [1.785, 4.072, 7.561], [7.386, 4.115, 1.013], [7.85, 3.88, 8.722], [10.168, 4.049, 5.694], [3.472, 10.19, 1.111], [0.784, 9.446, 9.973], [6.842, 9.422, 0.058], [6.473, 8.721, 3.081]], "O": [[0.966, 1.556, 3.319], [6.149, 7.439, 6.974], [3.101, 3.66, 2.788], [0.028, 6.065, 0.859], [3.36, 0.815, 2.563], [3.958, 5.656, 10.992], [0.861, 5.456, 6.126], [8.974, 3.34, 10.656], [1.732, 0.345, 0.395], [3.331, 3.815, 5.977], [8.783, 1.929, 8.291], [10.561, 10.26, 4.068], [4.137, 0.085, 10.086], [10.731, 8.944, 0.821], [9.094, 2.345, 4.867], [8.181, 2.857, 2.485], [0.435, 2.174, 9.579], [7.922, 10.546, 3.237], [4.601, 10.229, 7.148], [5.74, 1.904, 8.165], [2.728, 0.659, 5.731], [8.783, 5.21, 4.401], [7.994, 8.318, 9.83], [10.534, 7.9, 9.253], [9.621, 0.628, 1.567], [5.621, 2.342, 4.846], [2.36, 9.258, 2.733], [5.862, 1.564, 1.427], [6.263, 3.522, 10.37], [9.603, 7.682, 6.643], [10.126, 10.724, 9.409], [6.345, 5.166, 5.368], [7.099, 9.879, 8.021], [7.005, 0.218, 5.828], [1.654, 8.841, 5.414], [8.448, 5.803, 9.52], [3.219, 2.691, 0.061], [7.46, 0.371, 10.623], [0.505, 5.087, 8.898], [0.392, 2.651, 6.742], [5.214, 8.145, 9.812], [8.87, 4.9, 7.104], [4.966, 9.365, 4.543], [2.375, 8.491, 0.066], [3.305, 6.52, 5.499], [5.845, 4.208, 2.494], [0.158, 4.255, 3.744], [8.109, 8.556, 1.555], [5.089, 7.16, 2.857], [10.004, 10.684, 6.743], [8.389, 5.84, 1.422], [3.307, 5.556, 8.277], [5.956, 4.989, 8.306], [10.512, 7.754, 3.262], [2.408, 6.357, 2.887], [5.425, 9.668, 1.468], [7.583, 8.42, 4.873], [1.54, 0.015, 8.445], [2.236, 8.267, 8.206], [0.358, 3.063, 1.206], [3.171, 2.641, 8.402]], "Sn": [[2.382, 1.353, 9.755], [9.625, 9.674, 2.349], [2.057, 2.171, 1.727], [10.71, 1.175, 7.897], [6.203, 9.386, 6.137]], "Zn": [[7.545, 0.951, 1.982], [5.13, 9.839, 8.889], [1.837, 7.061, 6.728], [7.274, 0.851, 7.646], [10.674, 8.48, 5.15], [10.119, 6.24, 8.11]]}}, "run_times": ["r²SCAN response to a field in our DFT code, 4 runs (97 to 104 atoms): 33 to 34 s each on one H100."]}